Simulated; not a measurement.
{"formula": "C16H20S2", "space_group": "C222_1", "property": "Bader charges", "method": {"name": "r²SCAN+rVV10, with Bader's analysis of the density", "program": "our DFT code", "known_error": "In our tests on over 100 crystals, our DFT code's and VASP's mean charges of an element differed by 0.01 e in the median, and by about 0.3 e at most, in perchlorates, where our DFT code's match a calculation with all the electrons."}, "notes": ["Sites are numbered by element in the order of the structure's list, and are given only where an element's atoms differ by 0.05 e or more.", "A Bader charge is not an oxidation state: in a salt it's usually smaller, and in an alloy it also counts how the atoms share the space.", "Our own script averages the atoms' charges, and gives any maximum of the density on a bond between two like atoms of a non-metal or metalloid to those atoms."], "caution": "The crystal's structure or ground state is in some doubt; see the notes after the results.", "structure": {"cell": {"a": 7.405, "b": 9.689, "c": 18.004}, "sites": [["C", "8c", 0.0397, 0.1424, 0.3763], ["C", "8c", 0.0875, 0.0019, 0.4113], ["C", "8c", 0.1037, 0.4343, 0.9237], ["C", "8c", 0.1411, 0.0965, 0.6526], ["C", "8c", 0.1342, 0.4019, 0.8433], ["C", "8c", 0.1955, 0.4634, 0.1948], ["C", "8c", 0.2091, 0.2028, 0.3381], ["C", "8c", 0.2503, 0.018, 0.461], ["H", "8c", 0.0106, 0.213, 0.0812], ["H", "8c", 0.0278, 0.0401, 0.9416], ["H", "8c", 0.0125, 0.3617, 0.8168], ["H", "8c", 0.025, 0.1097, 0.6894], ["H", "8c", 0.0699, 0.1265, 0.1637], ["H", "8c", 0.0834, 0.3903, 0.1951], ["H", "8c", 0.1742, 0.1978, 0.6296], ["H", "8c", 0.1832, 0.2247, 0.2795], ["H", "8c", 0.2292, 0.4855, 0.2528], ["H", "8c", 0.2485, 0.2999, 0.3644], ["S", "8c", 0.1077, 0.4125, 0.5329]], "relaxed_in": "r²SCAN+rVV10", "starting_structure": "a measured one from the Crystallography Open Database"}, "values": {"mean_charges_e": {"C": -0.01, "H": 0.0, "S": 0.03}, "charges_of_unlike_sites_e": {"C1": 0.0, "C2": 0.05, "C3": -0.21, "C4": 0.01, "C5": 0.06, "C6": 0.01, "C7": 0.01, "C8": 0.0}, "mean_basin_volumes_Å3": {"C": 8.4, "H": 6.7, "S": 26.9}}, "ground_state": {"method": "r²SCAN+rVV10", "program": "our DFT code", "energy_above_hull_meV_per_atom": 116, "magnetic_order": "none"}, "notes_on_the_results": {"notes": ["The remaining notes are on the crystal's structure and ground state.", "In our tests on crystals of molecules, so narrow a gap in r²SCAN+rVV10 was typically 25 to 40% narrower than HSE06's, which may itself be too narrow."]}, "run_times": {"this_property": ["Our DFT code, r²SCAN+rVV10 single point with Bader charges (76 atoms, 72 k-points): 36 s on 16 vCPUs (AMD EPYC)."]}}